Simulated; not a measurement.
{"formula": "NbRh4Zn3", "space_group": "P4/mmm", "property": "orbital make-up of the electronic states", "method": {"name": "r²SCAN, with Löwdin's projections of the states", "program": "our DFT code", "known_error": "In our tests on 61 crystals, our DFT code and VASP agreed within 0.05 eV on a centre and 1 point on a share nine times in ten, but another choice of orbitals often changes a share by 10 to 60% of itself, and typically moves a centre by 0.1 eV, or by 0.3 for an early metal's d and 0.7 for a metal's p."}, "notes": ["Our DFT code projects the states on free atoms' orbitals, made orthogonal by Löwdin's method, and our own script averages over energy, so counts and shares are approximate.", "A shell's centre is the mean energy of the middle 80% of its filled states, over all its element's atoms, and its marks are the means around their 10% and 90% points. Its count includes its share of the bonds, so a formally empty shell has one too.", "In our tests against measurement (in arXiv:1505.05245 and arXiv:2007.11150), r²SCAN put the d states of Zn and Cd 1.6 to 3.2 eV too high.", "Energies are from the Fermi level, and states are counted down to −12 eV, or −17 for Nb 4d and Zn 3d. A shell may have gaps between its marks, so its centre is a mean and needn't be a level. Weight in a distant band can pull a mark far out, and the centre too.", "Densities of states are of both spins, and are converged to about 5%, except beside narrow peaks and in dips. Those at the Fermi level are averaged over about 0.1 eV, so beside a steep edge they take in its tail.", "The rest of the states lies in shells that aren't named, such as most elements' outer s, or in no orbital, as between the atoms. Most metals' empty p shells aren't projected on, so their neighbours' counts and shares take in part of that weight."], "structure": {"cell": {"a": 4.262, "c": 6.119}, "sites": [["Nb", "1a", 0, 0, 0], ["Rh", "4i", 0, 0.5, 0.2541], ["Zn", "1b", 0, 0, 0.5], ["Zn", "1c", 0.5, 0.5, 0], ["Zn", "1d", 0.5, 0.5, 0.5]], "relaxed_in": "r²SCAN", "starting_structure": "a calculated one from the Alexandria database"}, "values": {"filled_shells": {"Nb 4d": {"electrons_per_atom": 4.1, "centre_eV": -3.49, "lower_mark_eV": -5.9, "upper_mark_eV": -1.1}, "Rh 4d": {"electrons_per_atom": 8.6, "centre_eV": -2.65, "lower_mark_eV": -5.0, "upper_mark_eV": -1.1}, "Zn 3d": {"electrons_per_atom": 10.0, "centre_eV": -7.09, "lower_mark_eV": -7.4, "upper_mark_eV": -6.1}}, "states_at_the_fermi_level_per_eV_per_atom": 0.24, "mean_states_per_eV_per_atom_in_ranges_from_the_fermi_level": {"−1.5 to 0 eV": 0.78, "−0.3 to 0 eV": 0.29, "0 to 0.3 eV": 0.2, "0 to 1.5 eV": 0.51}, "shares_at_the_fermi_level_percent": {"Rh 4d": 62, "Nb 4d": 16, "Zn 3d": 1, "the rest": 21}, "states_at_the_fermi_level_per_eV_per_atom_of_its_element": {"Nb 4d": 0.31, "Rh 4d": 0.3, "Zn 3d": 0.008}}, "ground_state": {"method": "r²SCAN", "program": "our DFT code", "energy_above_hull_meV_per_atom": 0, "magnetic_order": "none"}, "notes_on_the_results": {"notes": ["Within 1.5 eV of the Fermi level the density of states, per eV and atom and averaged over about 0.1 eV, is highest (1.50) at −1.15 eV. Within 1.5 eV of the Fermi level it is lowest (0.19) at +0.30 eV."]}, "run_times": {"this_property": ["Our DFT code, r²SCAN single point with density of states (8 atoms, 384 k-points, 2,816-point k-mesh for the density of states): 14 s on 16 vCPUs (AMD EPYC)."]}}